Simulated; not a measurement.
{"formula": "AgCd2InSe4", "space_group": "I-42m", "property": "point defect", "of": {"defect": "Sn on In's site"}, "method": {"name": "r²SCAN+rVV10 supercell at one k-point, searched from several starting structures in PBEsol, corrected for its size, and set against HSE06's band edges", "program": "VASP 6.6.1, with our DFT code for the band edges and the permittivity, and pydefect 0.10.1 for the correction", "known_error": "Twenty donors' levels were 0.15 eV from measured ones on average, but the seven deeper than 0.1 eV were 0.4 off and the worst 1.4; formation energies were 0.5 eV off for Schottky and Frenkel pairs, nearly all in halides, and a like calculation of neutral oxygen vacancies was 0.8 eV off."}, "notes": ["Charges from +1 to −1 were calculated, in a supercell of 48 atoms whose images lie 11.4 Å apart. There, at one mean-value k-point, away from Γ, VASP relaxed eight defect structures with PBEsol, and then, with r²SCAN+rVV10, the best at each charge that the defect held. A relaxation stops, often at its first step in the second functional, once it is predicted to gain under 4 meV more in the first or 8 meV in the second, and that gain is counted. One that runs out of steps may have up to 50 meV left. The size correction (after Kumagai and Oba) uses a static permittivity of 10.4 to 10.6 by axis.", "Only the nearest neighbours are listed, so longer bonds may be left out.", "The remaining notes are on the crystal's structure and ground state.", "r²SCAN+rVV10 puts Cu's and Ag's filled d levels too high, so such a compound's gap is typically 0.6 to 1.1 eV too narrow, and can close."], "caution": "Some of these results are doubtful; see the notes after them.", "structure": {"cell": {"a": 6.115, "c": 11.978}, "sites": [["Ag", "2a", 0, 0, 0], ["Cd", "4d", 0, 0.5, 0.25], ["In", "2b", 0, 0, 0.5], ["Se", "8i", 0.2468, 0.2468, 0.3769]], "relaxed_in": "r²SCAN+rVV10", "starting_structure": "a calculated one from the Alexandria database"}, "values": {"host_band_gap_eV": 1.19, "stable_charges": [1, 0], "transition_levels": [{"charges": "+1/0", "above_valence_band_eV": 1.18, "below_conduction_band_eV": 0.01, "kind": "shallow donor"}], "formation_energy_with_fermi_level_at_valence_band_top_eV": {"+1": -0.48, "0": 0.7}, "formation_energy_with_fermi_level_in_mid_gap_eV": 0.12, "growth_for_these_energies": {"favours_the_defect": "most", "chemical_potentials_from_elements_at_0_K_eV": {"Sn": -0.54, "In": -1.1}, "in_equilibrium_with": ["solid CdSe from the Materials Project", "solid AgSnSe₂ from the Materials Project"]}}, "ground_state": {"method": "r²SCAN+rVV10", "program": "our DFT code", "energy_above_hull_meV_per_atom": 1, "magnetic_order": "none"}, "notes_on_the_results": {"notes": ["Aligned by the mean electrostatic potential, HSE06's valence-band top lies 0.32 eV below r²SCAN+rVV10's, and its conduction-band bottom 0.24 eV above r²SCAN+rVV10's, whose gap is 0.63 eV with the supercell's settings. Unless it is said below, a deep level stays put while those edges move, so its depth changes by that edge's shift.", "The level (+1/0) is shallow: no deeper state of its electron was found by a search that began in PBEsol, and a hydrogen-like model with a calculated band mass of 0.1 free-electron masses binds it by roughly 0.013 eV.", "At a charge of +1, it has 4 Se at 2.56 Å, where In had 4 Se at 2.59 Å.", "These energies put the crystal 1 meV per atom above its competing phases of other formulas, which is within the functional's error, so it is taken as level with them, which narrows the chemical potentials' range or fixes them.", "With the Fermi level at the valence-band top, the formation energy is 2.45 eV at a charge of −1. By these runs that charge is never stable, and in a larger cell the defect may not keep it.", "With the Fermi level less than 0.48 eV above the valence-band top its energy is below zero, so it would form until it had pushed the Fermi level back."]}, "run_times": {"this_property": ["Our DFT code, r²SCAN single point, 2 runs (8 atoms): 6 s (75 k-points) and 12 s (200 k-points) on 4 vCPUs (Intel Xeon 6975P-C).", "Our DFT code, r²SCAN single point with band energies, 3 runs (8 atoms): from 8 s (75 k-points, bands at 4 k-points) to 14 s (5×5×5 k-mesh, bands at 70 k-points) on 4 vCPUs, summing to 31 s.", "Our DFT code, HSE06 single point (8 atoms, 75 k-points): 36 s on 16 vCPUs (AMD EPYC).", "Our DFT code, r²SCAN DFPT Γ-point phonons, permittivity and Born charges with their ground state (8 atoms, 200 k-points, further k-points of its own for the field's response): 4.3 min on 4 vCPUs (Intel Xeon 6975P-C).", "pydefect, finite-size charge corrections, 12 runs: 2 s each on 4 vCPUs, summing to 24 s.", "Its runs, timed or not, include those on the perfect crystal, and any on an element, but not those behind its hull of competing phases."]}}